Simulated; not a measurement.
{"step": "H2* → 2 H*", "covered_by": "PhEt*, 3 in the cell, or 1.8 a nm²", "abbreviations": {"PhEt": "ethylbenzene, C8H10"}, "face": "Mo(321)", "about": "Part of a network of reactions for the thermal atomic layer deposition of Mo on itself. The slab was cut from the crystal at rev-vdW-DF2's lattice (a = 3.149 Å), and is 8.2 Å thick, with its lowest 45% of atoms held. It has narrow (110) terraces, between close-packed steps. In rev-vdW-DF2's tests of this slab with Cl, CO and an adatom, a finer k-mesh than the energies' moved an energy of adsorption by up to 0.02 eV (0.9%), a wider cell (where the site was the same) by 0.010 eV (0.5%), and more held layers by 0.007 eV (0.4%), where the percentages are of those energies' mean size.", "method": "Plane-wave PAW DFT in our DFT code. rev-vdW-DF2 made the structures and vibrations, from starts that learned potentials proposed, and r²SCAN+rVV10, optB88-vdW and RPBE are single points on those structures. optB88-vdW is close kin to rev-vdW-DF2, so their agreement shows little. RPBE has no dispersion, so it binds large fragments too weakly, to the slab and to each other. A star marks what is adsorbed. Energies are electronic, with no zero-point energy unless they say so. PET-MAD ran with D3 dispersion. The slab is Mo99, with its lowest 45 atoms held, in a cell of 1.67 nm² by 27.5 Å, with a dipole correction. Its k-mesh is 2×2 shifted for structures and 2×2 shifted for energies, which are extrapolated from a Gaussian smearing of 0.2 eV. Each energy had a search for lower electronic states. rev-vdW-DF2's also tested for a magnet, and the other methods have spin only where it found one. In a bond or a structure the slab's atoms are marked (s) and the layer's (l), and z is from the slab's highest atom under the layer alone. Atoms count as bonded within 1.22 times the sum of their covalent radii plus 0.1 Å, and hollows of different stacking aren't told apart. Wavenumbers are with the slab held still, so by the reduced mass the stretch of a bond to one of its atoms is too low, by up to about half where that atom is much the lighter. The layer is held still too, so the stretch of a heavy atom's bond to one of its light atoms can be several times too low. The layer's copies are spectators, and whatever the equation names is added to them. Every structure has that same count, which stay whole on the slab but are arranged anew, and its energy is taken against the layer alone, as its own search arranged it, which needn't be the lowest way. What is added can squeeze the spectators into the rest of a small cell, which can cost more than on a wide face at this coverage. Only a metal atom that is added, bare or in a complex, may bond to spectators, and not if one of its ligands is their like. Any other bond to one counts as another species, and so as another step. Whether such a layer would form, or last at a process's temperature, isn't tested here. Each reactant and product is at its lowest found, in a cell of its own with the whole layer. But H2* was sought by landing the free molecule, so a lower form may lie behind a barrier. A path may pass through such a form, and the values still count from the given one.", "the_layer_alone_in_rev-vdW-DF2": {"copies_by_their_bonds": {"C to 1 Mo (×2); C to 2 Mo (×4)": 3}}, "search": "The learned potential PET-MAD began 18 scans and 40 guesses with the bonds half made, tried tops in 112 further arrangements of the spectators, and refined the lowest. DFT tried 3 of its lowest paths, and a lower one may exist. Moves between sites, of the spectators too, are taken to be faster than the step.", "known_errors": ["Against 15 barriers of small molecules on Ru, Rh, Ir and NiAl, derived from measurements (three are those of functionals that match molecular beams, one of them RPBE), the mean absolute error was 0.41 eV (46% of the mean size) in rev-vdW-DF2, 0.50 (55%) in r²SCAN+rVV10, 0.35 (39%) in optB88-vdW and 0.16 (18%) in RPBE. On average rev-vdW-DF2 put the 7 from the gas 0.56 eV (77%) too low, the 5 splittings on the surface 0.29 eV (31%) too low and the 3 recombinations 0.28 eV (22%) too high. In rev-vdW-DF2, 29 differences between them of over 0.2 eV (0.87 on average) were 58% off, and 86% had the right sign. So rev-vdW-DF2 missed our pass mark (0.2 eV and 25%, with differences under 50% off and 85% right in sign). RPBE met it. Trends between faces are barely tested. No measured case had a halogen, a precursor or a large ligand, or was on Mo or a silicide.", "That check is of clean faces. Among spectators only two values were checked, water's binding among O on Ru and CO's barrier to burning among O on Rh (with 0.44 of a layer, against the measured 0.5), and the mean absolute error was 0.18 eV (20% of the mean size) in rev-vdW-DF2, 0.33 (37%) in r²SCAN+rVV10, 0.18 (21%) in optB88-vdW and 0.27 (30%) in RPBE. These are too few for a pass.", "A lower arrangement may exist. A fragment that is no step's reactant has seldom had such a start.", "Of 161 random states and tops on covered faces, a search twice as long from another seed found one lower by over 0.1 eV for 29 (18%), by 1.12 eV at most, and only a higher one for 25. It found one for 1 of the 2 that had none.", "In 14 random cases with no spin in the narrower cells, VASP's r²SCAN+rVV10 gave the saddles' heights over their two ends within 0.008 eV of this program's on average (1.0% of their mean size), and 0.04 eV at worst."], "outcome": "The top is a saddle that was converged on DFT's forces, with a negative curvature along its mode. DFT relaxations from its two sides gave the structures before and after it. Those could stop at 0.05 eV/Å, so either may be a shelf and no true minimum.", "top_above_the_reactants_eV": {"covered": {"rev-vdW-DF2": 0.0, "r²SCAN+rVV10": 0.0, "optB88-vdW": 0.02, "RPBE": 0.02, "range": "0.02 eV, of values near zero (0.02 eV without RPBE)"}, "clean": {"rev-vdW-DF2": 0.04, "r²SCAN+rVV10": 0.01, "optB88-vdW": 0.05, "RPBE": 0.03}}, "top_above_the_free_molecule_eV": {"covered": {"rev-vdW-DF2": -0.32, "r²SCAN+rVV10": -0.43, "optB88-vdW": -0.25, "RPBE": 0.01, "range": "0.44 eV, 174% of their mean size (0.18 eV without RPBE)", "signs": "too near zero to tell"}, "clean": {"rev-vdW-DF2": -0.4, "r²SCAN+rVV10": -0.56, "optB88-vdW": -0.35, "RPBE": -0.24}}, "top_above_the_products_eV": {"covered": {"rev-vdW-DF2": 1.17, "r²SCAN+rVV10": 1.31, "optB88-vdW": 1.22, "RPBE": 0.75, "range": "0.56 eV, 50% of their mean size (0.14 eV without RPBE)"}, "clean": {"rev-vdW-DF2": 1.13, "r²SCAN+rVV10": 1.23, "optB88-vdW": 1.15, "RPBE": 1.13}}, "reaction_energy_eV": {"covered": {"rev-vdW-DF2": -1.17, "r²SCAN+rVV10": -1.32, "optB88-vdW": -1.21, "RPBE": -0.73, "range": "0.59 eV, 53% of their mean size (0.15 eV without RPBE)", "signs": "agree"}, "clean": {"rev-vdW-DF2": -1.09, "r²SCAN+rVV10": -1.22, "optB88-vdW": -1.1, "RPBE": -1.1}}, "rise_of_the_top_from_the_clean_face_eV": {"rev-vdW-DF2": 0.09, "r²SCAN+rVV10": 0.14, "optB88-vdW": 0.1, "RPBE": 0.25, "range": "0.16 eV, 110% of their mean size (0.05 eV without RPBE)", "signs": "agree"}, "entrance": "PET-MAD pressed the molecule through the layer onto the slab and lifted it off in several ways, and DFT relaxed only the highest point of the lowest one or two, with the height of its centre held and springs that keep its bonds from stretching far, which can raise it. A point whose layer then moved by over 0.8 Å is passed over, so the easiest way in may be lower. It lay 6.0 Å from the slab, and at 0.02 eV against the free molecule in rev-vdW-DF2. So no clear barrier over the gas was seen, but the potential may hide one further in. The layer moved by up to 0.4 Å in that relaxation, so a point further in may lie higher.", "rates": {"about": "By transition-state theory, at kT/h over the highest in free energy of the top and the two sides, with no tunnelling, diffusion or count of equivalent paths. Where two fragments meet, a constant is per site, and is to be multiplied by both coverages. The adsorbate's atoms vibrate harmonically on a rigid slab, with imaginary modes and those under 50 cm⁻¹ raised to that, which understates the entropy of what is loosely bound. They leave out the layer's own vibrations and the entropy of its arrangements.", "°C": [200, 300, 400], "forward": "In every method its free energy only falls, so it's at the theory's ceiling of kT/h, about 1e13 per s.", "backward": {"rev-vdW-DF2_zero_point_change_to_the_top_eV": -0.06, "rev-vdW-DF2_prefactor_over_the_top_at_300_°C_per_s": "1.1e+13", "log10_rate_constant_per_s": {"rev-vdW-DF2": [0.7, 3.0, 4.6], "r²SCAN+rVV10": [-0.9, 1.7, 3.5], "optB88-vdW": [0.3, 2.6, 4.3], "RPBE": [5.3, 6.8, 7.9], "range": [6.2, 5.1, 4.4], "range_without_RPBE": [1.6, 1.3, 1.1]}}, "from_the_gas": {"about": "Of an ideal gas that is trapped at every collision, and then either leaves or takes this step, on 15 sites a nm². It assumes a free way to where the path begins, which may be a ready hole in the layer, so the real chance may be orders of magnitude lower.", "collisions_per_site_and_s_at_10_Pa": [57000.0, 52000.0, 48000.0], "log10_chance_per_collision_if_the_way_in_is_free": {"rev-vdW-DF2": [0.0, 0.0, -0.1], "r²SCAN+rVV10": [0.0, 0.0, 0.0], "optB88-vdW": [-0.1, -0.1, -0.2], "RPBE": [-2.0, -1.9, -1.7], "range": [2.0, 1.9, 1.7], "range_without_RPBE": [0.1, 0.1, 0.2]}}}, "in_rev-vdW-DF2": {"apart": {"H2*": "H to 1 Mo (×2)", "H*": "H to 2 Mo"}, "along_the_path": {"before": {"eV_against_the_top_on_the_structures_mesh": -0.01, "parting_H1–H2_Å": 0.91, "bonded": "H to 1 Mo (×2)"}, "top": {"eV_against_the_top_on_the_structures_mesh": 0.0, "parting_H1–H2_Å": 1.02, "bonded": "H to 1 Mo (×2)"}, "after": {"eV_against_the_top_on_the_structures_mesh": -1.01, "parting_H1–H2_Å": 2.82, "bonded": "H to 3 Mo (×2)"}}, "at_the_top": {"bonds_to_the_slab_Å": {"H1–Mo(s)": [1.86], "H2–Mo(s)": [1.82]}, "bader_charge_e": -0.31, "bader_charges_e": {"H1": -0.12, "H2": -0.19}, "work_function_eV": {"the_layer_alone": 3.42, "with_it": 3.41}, "wavenumbers_cm-1": "434i 333 529 590 1564 1642", "to_the_nearest_spectators_Å": ["H2–H(l) 2.44", "H2–H(l) 2.45", "H1–H(l) 2.56"], "structure_Å": "H1 0.00 0.00 0.44; H2 -0.73 0.50 0.94; Mo(s) -1.00 0.96 -0.80; H(l) 0.62 2.22 2.02; H(l) -2.54 -0.83 1.90; H(l) -0.07 -1.29 2.66"}}, "notes": ["Some of the clean face's values are from a cell of another width."], "doubts": ["Some of these results are doubtful; see the notes after them."], "notes_on_the_results": {"doubts": ["On PET-MAD 7 of 56 starts of H2* broke up, so it may split where it reaches the slab, as most of those starts put it in a ready hole in the layer. Its state is only the lowest that stayed whole.", "On PET-MAD 8 of 40 starts of H2* on the clean face broke up, so it may split as it lands. Its state is only the lowest that stayed whole."]}, "run_times": ["a search for a fragment's layers with the learned potential PET-MAD (225 atoms): 5,498 s on 16 vCPUs (AMD EPYC).", "anneals by molecular dynamics, and relaxations with a learned potential, and not DFT (153 atoms): 69 s on one shared H100.", "relaxations with a learned potential, and not DFT (153 atoms): 2 s on one shared H100.", "rev-vdW-DF2 relaxation of a slab in our DFT code, 4 runs (153 atoms): 324 to 630 s each on 16 vCPUs (AMD EPYC, Intel Xeon).", "rev-vdW-DF2 single point on a slab in our DFT code, with a search for lower electronic states, 3 runs (153 to 155 atoms): 94 to 1,095 s each on 16 vCPUs (AMD EPYC, Intel Xeon).", "a search for a fragment's poses with the learned potential PET-MAD (101 atoms): 301 s on 16 vCPUs (Intel Xeon).", "a search for a step's saddles with the learned potential PET-MAD, 2 runs (101 to 155 atoms): 627 to 3,699 s each on 16 vCPUs (Intel Xeon).", "a search for a fragment's poses among spectators with the learned potential PET-MAD (155 atoms): 1,815 s on 16 vCPUs (Intel Xeon).", "rev-vdW-DF2 search for a saddle and its ends in our DFT code, with the learned potential PET-MAD choosing the steps (155 atoms): 2,101 s on 16 vCPUs (AMD EPYC).", "r²SCAN+rVV10 single point on a slab in our DFT code, with a search for lower electronic states, 2 runs (153 to 155 atoms): 359 to 762 s each on 16 vCPUs (AMD EPYC, Intel Xeon).", "optB88-vdW single point on a slab in our DFT code, with a search for lower electronic states, 2 runs (153 to 155 atoms): 66 to 196 s each on 16 vCPUs (AMD EPYC, Intel Xeon).", "RPBE single point on a slab in our DFT code, with a search for lower electronic states, 2 runs (153 to 155 atoms): 64 to 191 s each on 16 vCPUs (AMD EPYC, Intel Xeon).", "rev-vdW-DF2 force constants of an adsorbate by finite differences in our DFT code (155 atoms): 884 s on 16 vCPUs (Intel Xeon)."]}